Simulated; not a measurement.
{"formula": "ScZrRuZn", "space_group": "F-43m", "property": "orbital make-up of the electronic states", "method": {"name": "r²SCAN, with Löwdin's projections of the states", "program": "our DFT code", "known_error": "In our tests on 61 crystals, our DFT code and VASP agreed within 0.05 eV on a centre and 1 point on a share nine times in ten, but another choice of orbitals often changes a share by 10 to 60% of itself, and typically moves a centre by 0.1 eV, or by 0.3 for an early metal's d and 0.7 for a metal's p."}, "notes": ["Our DFT code projects the states on free atoms' orbitals, made orthogonal by Löwdin's method, and our own script averages over energy, so counts and shares are approximate.", "A shell's centre is the mean energy of the middle 80% of its filled states, over all its element's atoms, and its marks are the means around their 10% and 90% points. Its count includes its share of the bonds, so a formally empty shell has one too.", "In our tests against measurement (in arXiv:1505.05245 and arXiv:2007.11150), r²SCAN put the d states of Zn and Cd 1.6 to 3.2 eV too high.", "Energies are from the Fermi level, and states are counted down to −12 eV, or −17 for Sc 3d, Zr 4d and Zn 3d. A shell may have gaps between its marks, so its centre is a mean and needn't be a level. Weight in a distant band can pull a mark far out, and the centre too.", "Densities of states are of both spins, and are converged to about 5%, except beside narrow peaks and in dips. Those at the Fermi level are averaged over about 0.1 eV, so beside a steep edge they take in its tail.", "The rest of the states lies in shells that aren't named, such as most elements' outer s, or in no orbital, as between the atoms. Most metals' empty p shells aren't projected on, so their neighbours' counts and shares take in part of that weight.", "The d shell of Sc is wide enough to take in part of the neighbours' states, so its weight in the filled states and at the Fermi level can be too high."], "values": {"filled_shells": {"Sc 3d": {"electrons_per_atom": 1.9, "centre_eV": -2.06, "lower_mark_eV": -4.4, "upper_mark_eV": -0.4}, "Zr 4d": {"electrons_per_atom": 3.2, "centre_eV": -2.18, "lower_mark_eV": -4.5, "upper_mark_eV": -0.4}, "Ru 4d": {"electrons_per_atom": 7.5, "centre_eV": -2.35, "lower_mark_eV": -3.3, "upper_mark_eV": -1.4}, "Zn 3d": {"electrons_per_atom": 9.9, "centre_eV": -7.45, "lower_mark_eV": -7.5, "upper_mark_eV": -7.4}}, "states_at_the_fermi_level_per_eV_per_atom": 0.69, "mean_states_per_eV_per_atom_in_ranges_from_the_fermi_level": {"−1.5 to 0 eV": 0.52, "−0.3 to 0 eV": 0.61, "0 to 0.3 eV": 0.66, "0 to 1.5 eV": 0.82}, "shares_at_the_fermi_level_percent": {"Zr 4d": 35, "Ru 4d": 22, "Sc 3d": 17, "Zn 3d": 1, "the rest": 26}, "states_at_the_fermi_level_per_eV_per_atom_of_its_element": {"Sc 3d": 0.47, "Zr 4d": 0.96, "Ru 4d": 0.6, "Zn 3d": 0.02}}, "structure": {"cell": {"a": 6.555}, "sites": [["Sc", "4a", 0, 0, 0], ["Zr", "4b", 0.5, 0.5, 0.5], ["Ru", "4c", 0.25, 0.25, 0.25], ["Zn", "4d", 0.75, 0.75, 0.75]], "relaxed_in": "r²SCAN", "starting_structure": "a calculated one from the Alexandria database"}, "ground_state": {"method": "r²SCAN", "program": "our DFT code", "energy_above_hull_meV_per_atom": 84, "magnetic_order": "none"}, "notes_on_the_results": {"notes": ["Within 1.5 eV of the Fermi level the density of states, per eV and atom and averaged over about 0.1 eV, is highest (1.70) at the upper end of that range. Within 1.5 eV of the Fermi level it is lowest (0.22) at −1.25 eV."]}, "run_times": {"this_property": ["Our DFT code, r²SCAN single point with density of states (4 atoms, 9×9×9 k-mesh, 17×17×17 k-mesh for the density of states): 13 s on 4 vCPUs (AMD EPYC)."]}}